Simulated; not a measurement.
{"formula": "Sc3Ni2Ge4", "space_group": "C2/m", "property": "relaxed structure and formation energy", "method": {"name": "r²SCAN", "program": "dft", "known_error": "On alloys and other crystals with few anions or none in our tests, it missed measured formation enthalpies by 0.05 eV per atom and volumes by 1.5% on average. Its competing phases and elements may have used any of our builds. Put on one zero, their energies agreed within 0.13 meV per atom in nine of ten, but about one magnetic run in fifty ended in another state."}, "notes": ["A learned potential took the relaxation's first steps, and DFT finished it. No distortion of lower symmetry was looked for, except any that an order of spins or orbitals brings, so the crystal may be unstable against one.", "The hull is built from a list of measured and predicted phases of these elements, in the same method. Most of those were relaxed by a learned potential and then loosely by DFT, which in a few left the potential's cell as it was.", "In our tests the cohesive energies of 22 transition metals missed by 0.4 eV per atom on average, and a compound carries its elements' errors in proportion.", "The states at the Fermi level are averaged over about 0.1 eV.", "A label such as Sc1 counts that element's sites, in the structure's order.", "The formation energy is relative to hcp Sc (ferromagnetic in r²SCAN, unlike the real metal; the moments lower that metal by about 40 meV per Sc atom), ferromagnetic fcc Ni and diamond Ge.", "Our list of phases has no other structure of this formula, so none was compared."], "structure": {"cell": {"a": 10.229, "b": 3.968, "c": 7.672, "beta": 107.5}, "sites": [["Sc", "2a", 0, 0, 0], ["Sc", "4i", 0.3738, 0, 0.3088], ["Ni", "4i", 0.3038, 0, 0.6243], ["Ge", "4i", 0.081, 0, 0.3935], ["Ge", "4i", 0.2953, 0, 0.9261]], "relaxed_in": "r²SCAN", "before_relaxation": {"source": "a calculated one from the Alexandria database", "space_group": "C2/m", "cell": {"a": 10.233, "b": 4.021, "c": 7.736, "beta": 107.73}, "sites": [["Sc", "2a", 0, 0, 0], ["Sc", "4i", 0.3732, 0, 0.3081], ["Ni", "4i", 0.3055, 0, 0.6256], ["Ge", "4i", 0.0803, 0, 0.3927], ["Ge", "4i", 0.2957, 0, 0.9265]]}}, "values": {"formation_energy_eV_per_atom": -0.767, "energy_above_hull_meV_per_atom": 0, "cohesive_energy_eV_per_atom": 4.87, "band_gap_eV": 0.0, "states_at_fermi_level_per_eV_per_atom": 0.37, "unenhanced_sommerfeld_coefficient_mJ_per_K2_per_mol_of_atoms": 0.88, "density_g_per_cm3": 6.07, "volume_Å3_per_atom": 16.5, "magnetic_order": "none", "dimensions_of_bonding": 3, "is_polar": false, "nearest_neighbours_Å": {"Ni–Ge": 2.33, "Sc–Ni": 2.72, "Sc–Ge": 2.8}, "neighbours": {"Sc1": "8 Ge (4 at 2.82, 2 at 2.88 and 2 at 3.24 Å), 4 Ni at 3.58 Å and 4 Sc at 3.61 Å", "Sc2": "4 Ni (1 at 2.72, 2 at 2.84 and 1 at 3.18 Å), 8 Ge at 2.80 to 3.25 Å and 3 Sc (1 at 3.27 and 2 at 3.61 Å)", "Ni": "4 Ge (2 at 2.33, 1 at 2.34 and 1 at 2.43 Å), 4 Sc (1 at 2.72, 2 at 2.84 and 1 at 3.18 Å) and 2 Ni at 2.74 Å", "Ge1": "3 Ni (2 at 2.33 and 1 at 2.43 Å), 1 Ge at 2.65 Å and 5 Sc (2 at 2.83, 1 at 2.88 and 2 at 2.95 Å)", "Ge2": "1 Ni at 2.34 Å, 2 Ge at 2.59 Å and 6 Sc (5 at 2.80 to 2.88 and 1 at 3.24 Å)"}, "lowest_mixture_of_other_formulas": [{"formula": "Sc3Ni4Ge4", "space_group": "Immm", "share_of_atoms": 0.611, "formation_energy_eV_per_atom": -0.764, "structure_is_from": "the Materials Project"}, {"formula": "ScGe", "space_group": "Cmcm", "share_of_atoms": 0.333, "formation_energy_eV_per_atom": -0.895, "structure_is_from": "the Materials Project"}, {"formula": "Ge", "share_of_atoms": 0.056}], "energy_above_that_mixture_meV_per_atom": -1}, "notes_on_the_results": {"notes": ["The relaxed crystal is itself among the listed phases, one from Alexandria.", "No lower state came from starting with parallel or opposed spins."]}, "run_times": {"relaxation_and_ground_state": ["The learned potential PET-OMat, first guess at the structure, which DFT may not use (9 atoms): 9 s on 4 vCPUs (AMD EPYC).", "r²SCAN single point, 3 runs (9 atoms): from 17 s to 19 s (both of those: 240 k-points, light settings) on 4 vCPUs (AMD EPYC), summing to 54 s.", "r²SCAN single point, 9 runs: from 8 s (9 atoms, 240 k-points, spin-polarised, light settings) to 31 s (18 atoms, 120 k-points, spin-polarised, light settings) on 16 vCPUs (AMD EPYC), summing to 2.3 min.", "r²SCAN relaxation (9 atoms, 240 k-points, 6 steps): 10 s on 16 vCPUs (AMD EPYC).", "r²SCAN single point with band energies (9 atoms, 375 k-points, bands at 432 k-points): 16 s on 16 vCPUs (AMD EPYC).", "Together these used 48 vCPU-minutes."]}}